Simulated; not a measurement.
{"formula": "ZrTe2", "space_group": "C2/m", "property": "electric field gradients and quadrupole couplings", "method": {"name": "r²SCAN+rVV10", "program": "dft", "known_error": "In our tests on 74 crystals, 83 quadrupole couplings of various elements lay typically 10% from the measured ones, and within 25% four times in five, though small ones can be far off."}, "notes": ["The gradients are for atoms at rest. Vzz is the tensor's principal value of largest size. A coupling is the size of eQVzz/h, for the isotope's tabulated quadrupole moment Q (Stone, IAEA, INDC(NDS)-0833, 2021). A site's number counts its element's sites in the structure's order.", "Spin–orbit coupling is left out, which can move the gradients at and beside Te. In our tests it moved some heavy elements' by next to nothing, and Bi's in Bi₂Se₃ by over half."], "caution": "Some of these results are doubtful; see the notes after them.", "structure": {"cell": {"a": 21.436, "b": 3.998, "c": 6.527, "beta": 90.92}, "sites": [["Zr", "2a", 0, 0, 0], ["Zr", "4i", 0.3291, 0, 0.4885], ["Te", "4i", 0.1145, 0, 0.7623], ["Te", "4i", 0.218, 0, 0.2342], ["Te", "4i", 0.4465, 0, 0.7371]], "relaxed_in": "r²SCAN+rVV10", "starting_structure": "a calculated one from the Open Quantum Materials Database"}, "values": {"sites": {"Zr1": {"Vzz_1e21_V_per_m2": -5.58, "asymmetry": 0.66, "Vzz_axis": "at 44° to its shortest bond (to Te)", "isotope": "91Zr", "quadrupole_coupling_size_MHz": 23.7, "highest_NQR_line_MHz": 6.64}, "Zr2": {"Vzz_1e21_V_per_m2": -3.74, "asymmetry": 0.2, "Vzz_axis": "at 45° to its shortest bond (to Te)", "isotope": "91Zr", "quadrupole_coupling_size_MHz": 15.9, "highest_NQR_line_MHz": 4.74}, "Te1": {"Vzz_1e21_V_per_m2": -3.0, "asymmetry": 0.69}, "Te2": {"Vzz_1e21_V_per_m2": 1.81, "asymmetry": 0.84}, "Te3": {"Vzz_1e21_V_per_m2": -4.98, "asymmetry": 0.49}}}, "ground_state": {"method": "r²SCAN+rVV10", "program": "dft", "energy_above_hull_meV_per_atom": 80, "magnetic_order": "none"}, "notes_on_the_results": {"notes": ["At Te1, Te2 and Te3, a coarser mesh of k-points may change the gradient by up to a quarter, or by 0.04 × 10²¹ V/m² where it is small.", "Where the asymmetry is near 1, Vzz's sign and axis say little.", "The remaining notes are on the crystal's structure and ground state.", "The crystal lies 80 meV per atom above another structure of this formula, one from the Materials Project in space group P-3m1.", "The ground state's bands, in r²SCAN+rVV10, touch or overlap only slightly, and that functional can close a real gap.", "Spin–orbit coupling takes the ground state's density of states at the Fermi level from 0.08 to 0.15 per eV per atom."]}, "run_times": {"this_property": ["r²SCAN+rVV10 single point with electric field gradients, 2 runs (9 atoms): 21 s (800 k-points) and 34 s (1,620 k-points) on 16 vCPUs (AMD EPYC)."]}}